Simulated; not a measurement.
{"formula": "NiPt2Ag", "space_group": "R3m", "property": "electric field gradients and quadrupole couplings", "method": {"name": "r²SCAN", "program": "our DFT code", "known_error": "These runs use our DFT code's usual PAW data, as the ground state did."}, "notes": ["The gradients are for atoms at rest. Vzz is the tensor's principal value of largest size. A coupling is the size of eQVzz/h, for the isotope's tabulated quadrupole moment Q (Stone, IAEA, INDC(NDS)-0833, 2021). A site's number counts its element's sites in the structure's order.", "Spin–orbit coupling is left out, which can move the gradients at and beside Pt. In our tests it moved some heavy elements' by next to nothing, and Bi's in Bi₂Se₃ by over half.", "The gradients are those of the magnetic state, whose order, uneven filling of the orbitals or slight distortion can give a site a gradient or an asymmetry that the structure's symmetry forbids. Where it makes a site's atoms differ, the largest is given. An NQR line leaves out the hyperfine field of that order, which would split it.", "The remaining notes are on the crystal's structure and ground state.", "r²SCAN can give a metal moments that are too large, or that the real one lacks, and can choose the wrong order."], "caution": "Some of these results are doubtful; see the notes after them.", "values": {"sites": {"Ni": {"Vzz_1e21_V_per_m2": -2.0, "asymmetry": 0.0, "isotope": "61Ni", "quadrupole_coupling_size_MHz": 7.84, "highest_NQR_line_MHz": 3.92}, "Pt1": {"Vzz_1e21_V_per_m2": 8.73, "asymmetry": 0.0, "Vzz_axis": "along c"}, "Pt2": {"Vzz_1e21_V_per_m2": 8.3, "asymmetry": 0.0, "Vzz_axis": "along c"}, "Ag": {"Vzz_1e21_V_per_m2": -2.62, "asymmetry": 0.0}}}, "structure": {"cell": {"a": 2.762, "c": 26.887}, "sites": [["Ni", "3a", 0, 0, 0], ["Pt", "3a", 0, 0, 0.4092], ["Pt", "3a", 0, 0, 0.5907], ["Ag", "3a", 0, 0, 0.8331]], "relaxed_in": "r²SCAN", "starting_structure": "a calculated one from the Alexandria database"}, "ground_state": {"method": "r²SCAN", "program": "our DFT code", "energy_above_hull_meV_per_atom": 26, "magnetic_order": "ferromagnetic"}, "notes_on_the_results": {"notes": ["By Löwdin's projections in our DFT code, Pt1's d orbitals hold 9.05 electrons, and dxy + dx²−y² − (dxz + dyz)/2 − dz² is −0.13, with z along the axis of Vzz; Pt2's d orbitals hold 9.05 electrons, and dxy + dx²−y² − (dxz + dyz)/2 − dz² is −0.13, with z along the axis of Vzz. These counts move charge from anions to cations, so they compare only between sites with like neighbours, and to about 0.03 electron. A positive imbalance makes Vzz more positive, but uneven p orbitals, which aren't counted, often outweigh it.", "The gradient at Pt1 and Pt2 is what is left of large parts that cancel.", "The gradient at Ni is less sure than the known error says. In our repeats of gradients over 0.3 × 10²¹ V/m² that passed our other checks, our DFT code's and VASP's sizes differed by over a quarter at 17 of 48 sites of Ni, against 4% of the sites of most other elements.", "At Ni and Ag, a coarser mesh of k-points may change the gradient by up to a quarter, or by 0.04 × 10²¹ V/m² where it is small.", "We haven't compared a gradient at Pt1 and Pt2 with measurement, so the known error doesn't cover it."]}, "run_times": {"this_property": ["Our DFT code, r²SCAN single point with electric field gradients (4 atoms, 16,000 k-points, spin-polarised): 93 s on 16 vCPUs (Intel Xeon).", "Our DFT code, r²SCAN single point with electric field gradients on a coarser k-mesh as a check (4 atoms, 6,912 k-points, spin-polarised): 6.4 min on 4 vCPUs (Intel Xeon).", "Our DFT code, r²SCAN single point (4 atoms, 4,624 k-points, spin-polarised): 2.0 min on 16 vCPUs (Intel Xeon).", "Together these used 83 vCPU-minutes."]}}